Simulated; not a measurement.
{"formula": "Ba2In5Ge3", "space_group": "P-4m2", "property": "Bader charges", "method": {"name": "r²SCAN, with Bader's analysis of the density", "program": "our DFT code", "known_error": "In our tests on over 100 crystals, our DFT code's and VASP's mean charges of an element differed by 0.01 e in the median, and by about 0.3 e at most, in perchlorates, where our DFT code's match a calculation with all the electrons."}, "notes": ["Sites are numbered by element in the order of the structure's list, and are given only where an element's atoms differ by 0.05 e or more.", "A Bader charge is not an oxidation state: in a salt it's usually smaller, and in an alloy it also counts how the atoms share the space.", "Our own script averages the atoms' charges, and gives any maximum of the density on a bond between two like atoms of a non-metal or metalloid to those atoms.", "Electrons between the atoms, as in an electride, count as an atom's unless the density has a maximum there."], "structure": {"cell": {"a": 5.077, "c": 10.798}, "sites": [["Ba", "2g", 0, 0.5, 0.2612], ["In", "1a", 0, 0, 0], ["In", "1b", 0.5, 0.5, 0], ["In", "1c", 0.5, 0.5, 0.5], ["In", "2g", 0, 0.5, 0.8565], ["Ge", "1d", 0, 0, 0.5], ["Ge", "2g", 0, 0.5, 0.6038]], "relaxed_in": "r²SCAN", "starting_structure": "a calculated one from the Alexandria database"}, "values": {"mean_charges_e": {"Ba": 1.27, "In": -0.2, "Ge": -0.52}, "charges_of_unlike_sites_e": {"In1": -0.29, "In2": -0.3, "In3": 0.09, "In4": -0.25, "Ge1": -0.39, "Ge2": -0.59}, "mean_basin_volumes_Å3": {"Ba": 28.9, "In": 28.5, "Ge": 26.0}}, "ground_state": {"method": "r²SCAN", "program": "our DFT code", "energy_above_hull_meV_per_atom": 67, "magnetic_order": "none"}, "run_times": {"this_property": ["Our DFT code, r²SCAN single point with Bader charges (10 atoms, 294 k-points): 42 s on 4 vCPUs (AMD EPYC)."]}}